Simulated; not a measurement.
{"formula": "MoTe2", "space_group": "Pmn2_1", "property": "plasma frequency and Fermi velocity", "method": {"name": "r²SCAN+rVV10", "program": "The DFT code and BoltzTraP2 26.3.1", "known_error": "In our tests on 28 metals, its plasma frequencies missed the measured ones by 13% in the median and were mostly too high, most of all in the magnets Fe and FeSn, at 1.7 and 2.6 times the measured."}, "notes": ["BoltzTraP2 interpolated the bands from 2090 irreducible k-points. The sums over the Fermi surface are at 300 K, without spin–orbit coupling. The plasma frequency is Drude's, unscreened. All electrons are taken to have one mean free path λ, which isn't calculated. Correlations that make electrons heavier are left out."], "caution": "Some of these results are doubtful; see the notes after them.", "structure": {"cell": {"a": 3.494, "b": 6.324, "c": 14.144}, "sites": [["Mo", "2a", 0, 0.0423, 0], ["Mo", "2a", 0, 0.5978, 0.4857], ["Te", "2a", 0, 0.2053, 0.3905], ["Te", "2a", 0, 0.3014, 0.8477], ["Te", "2a", 0, 0.6495, 0.095], ["Te", "2a", 0, 0.8554, 0.638]], "relaxed_in": "r²SCAN+rVV10", "starting_structure": "a calculated one from the Alexandria database"}, "values": {"plasma_frequency_eV": 1.04, "rms_fermi_velocity_1e5_m_per_s": 2.2, "resistivity_times_mean_free_path_1e-16_ohm_m2": 112, "lowest_plasma_frequency_eV": 0.85, "highest_plasma_frequency_eV": 1.18, "resistivity_times_mean_free_path_along_best_axis_1e-16_ohm_m2": 98.2, "resistivity_times_mean_free_path_along_worst_axis_1e-16_ohm_m2": 138}, "ground_state": {"method": "r²SCAN+rVV10", "program": "dft", "energy_above_hull_meV_per_atom": 15, "magnetic_order": "none"}, "notes_on_the_results": {"notes": ["The plasma frequency is 1.18 eV along a, 1.06 along b and 0.85 along c, with a root mean square of 1.04. On their own k-mesh, these sums have 0.22 states per eV and atom at the Fermi level.", "The resistivity times λ is 98.2 × 10⁻¹⁶ Ω m² along a, 106 along b and 138 along c, with a harmonic mean of 112.", "In this method it has few carriers, whose number rests on a slight overlap of the bands, so these figures are only rough.", "The remaining notes are on the crystal's structure and ground state.", "The crystal lies 15 meV per atom above another structure of this formula, a measured one (COD 9009147) in space group P6_3/mmc."]}, "run_times": {"this_property": ["r²SCAN+rVV10 single point with band energies, 10 runs (12 atoms, 160 k-points): from 19 s (bands at 56 k-points) to 2.1 min (bands at 1,045 k-points) on 16 vCPUs (AMD EPYC), summing to 10 min.", "BoltzTraP2, band interpolation and Boltzmann transport, 5 runs (12 atoms, 6 bands): from 2 s (56 irreducible k-points) to 26 s (2,090 irreducible k-points) on 4 vCPUs (AMD EPYC), summing to 39 s.", "Together these used 2.7 vCPU-hours."]}}